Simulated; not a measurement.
{"formula": "HfMnGe", "space_group": "P-62m", "property": "electric field gradients and quadrupole couplings", "method": {"name": "r²SCAN", "program": "dft", "known_error": "In our tests on 74 crystals, none a known magnet or with a U, 83 quadrupole couplings lay typically 10% from the measured ones, but small ones can be far off, and in four salts with nearly degenerate d orbitals Fe's Mössbauer splittings were mostly 1.6 to 3 times too large."}, "notes": ["The gradients are for atoms at rest. Vzz is the tensor's principal value of largest size. A coupling is the size of eQVzz/h, for the isotope's tabulated quadrupole moment Q (Stone, IAEA, INDC(NDS)-0833, 2021). A site's number counts its element's sites in the structure's order.", "Spin–orbit coupling is left out, which can move the gradients at and beside Hf. In our tests it moved some heavy elements' by next to nothing, and Bi's in Bi₂Se₃ by over half.", "The gradients are those of the magnetic state, whose order, uneven filling of the orbitals or slight distortion can give a site a gradient or an asymmetry that the structure's symmetry forbids. Where it makes a site's atoms differ, the largest is given. An NQR line leaves out the hyperfine field of that order, which would split it.", "The remaining notes are on the crystal's structure and ground state.", "r²SCAN can give a metal moments that are too large, or that the real one lacks, and can choose the wrong order.", "r²SCAN's large moments on Mn made several metals' volumes over 5% too large in our tests."], "caution": "Some of these results are doubtful; see the notes after them.", "structure": {"cell": {"a": 6.756, "c": 3.771}, "sites": [["Hf", "3f", 0.4121, 0, 0], ["Mn", "3g", 0.7521, 0, 0.5], ["Ge", "1a", 0, 0, 0], ["Ge", "2d", "1/3", "2/3", 0.5]], "relaxed_in": "r²SCAN", "starting_structure": "a calculated one from the Materials Project"}, "values": {"sites": {"Hf": {"Vzz_1e21_V_per_m2": -5.4, "asymmetry": 0.16, "isotope": "177Hf", "quadrupole_coupling_size_MHz": 440, "highest_NQR_line_MHz": 94.1}, "Mn": {"Vzz_1e21_V_per_m2": 0.88, "asymmetry": 0.8, "Vzz_axis": "along c", "isotope": "55Mn", "quadrupole_coupling_size_MHz": 7.05, "highest_NQR_line_MHz": 1.93}, "Ge1": {"Vzz_1e21_V_per_m2": -1.35, "asymmetry": 0.0, "isotope": "73Ge", "quadrupole_coupling_size_MHz": 6.41, "highest_NQR_line_MHz": 1.07}, "Ge2": {"Vzz_1e21_V_per_m2": -2.56, "asymmetry": 0.0, "isotope": "73Ge", "quadrupole_coupling_size_MHz": 12.1, "highest_NQR_line_MHz": 2.02}}}, "ground_state": {"method": "r²SCAN", "program": "dft", "energy_above_hull_meV_per_atom": 0, "magnetic_order": "ferromagnetic"}, "notes_on_the_results": {"notes": ["By Löwdin's projections, Mn's d orbitals hold 5.68 electrons, and dxy + dx²−y² − (dxz + dyz)/2 − dz² is +0.01, with z along the axis of Vzz. These counts move charge from anions to cations, so they compare only between sites with like neighbours, and to about 0.03 electron. A positive imbalance makes Vzz more positive, but uneven p orbitals, which aren't counted, often outweigh it.", "At Hf, Ge1 and Ge2, a coarser mesh of k-points may change the gradient by up to a quarter, or by 0.04 × 10²¹ V/m² where it is small.", "Where the asymmetry is near 1, Vzz's sign and axis say little."]}, "run_times": {"this_property": ["r²SCAN single point with electric field gradients, 2 runs (9 atoms, spin-polarised): 37 s (1,700 k-points) and 55 s (3,168 k-points) on 16 vCPUs (AMD EPYC).", "r²SCAN single point (9 atoms, 832 k-points, spin-polarised): 69 s on 4 vCPUs (AMD EPYC).", "Together these used 29 vCPU-minutes."]}}